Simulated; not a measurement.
{"formula": "Na3OCl", "space_group": "Pm-3m", "property": "electric field gradients and quadrupole couplings", "method": {"name": "r²SCAN", "program": "dft", "known_error": "In our tests on 74 crystals, 83 quadrupole couplings of various elements lay typically 10% from the measured ones, and within 25% four times in five, though small ones can be far off."}, "notes": ["The gradients are for atoms at rest. Vzz is the tensor's principal value of largest size. A coupling is the size of eQVzz/h, for the isotope's tabulated quadrupole moment Q (Stone, IAEA, INDC(NDS)-0833, 2021).", "The remaining notes are on the crystal's structure and ground state.", "The gap in r²SCAN is typically 20 to 30% too narrow, by our tests."], "structure": {"cell": {"a": 4.466}, "sites": [["Na", "3c", 0, 0.5, 0.5], ["O", "1b", 0.5, 0.5, 0.5], ["Cl", "1a", 0, 0, 0]], "relaxed_in": "r²SCAN", "starting_structure": "a measured one from the Crystallography Open Database"}, "values": {"sites": {"Na": {"Vzz_1e21_V_per_m2": -4.82, "asymmetry": 0.0, "Vzz_axis": "along ⟨100⟩ (towards a neighbouring O)", "isotope": "23Na", "quadrupole_coupling_size_MHz": 12.1, "highest_NQR_line_MHz": 6.06}, "O": {"Vzz_1e21_V_per_m2": 0.0}, "Cl": {"Vzz_1e21_V_per_m2": 0.0}}}, "ground_state": {"method": "r²SCAN", "program": "dft", "energy_above_hull_meV_per_atom": 7, "magnetic_order": "none"}, "notes_on_the_results": {"notes": ["Among the atoms of Na, Vzz lies along 3 different directions."]}, "run_times": {"this_property": ["r²SCAN single point with electric field gradients (5 atoms, 500 k-points): 3 s on 4 vCPUs (AMD EPYC)."]}}